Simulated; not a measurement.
{"formula": "YSiSe3", "space_group": "P2_1/c", "property": "large polarons", "method": {"name": "r²SCAN, by Fröhlich's model and Feynman's solution of it, from the band masses, the Born charges and the vibrations at Γ", "program": "dft", "known_error": "In our tests on six simple semiconductors and halides, the electrons' coupling lay within 20% of the value that follows from measurements in five (listed by Devreese, arXiv:cond-mat/0004497) and was half of it in CuCl (whose measured phonon we took from memory), and holes, edges of d or f bands and compounds of Pb, Bi or Po weren't tested."}, "notes": ["Spin–orbit coupling is left out. Where an edge is made of the levels of Se, other than s levels, it can change that carrier's mass severalfold, and the other values change with the mass.", "Masses are in electron masses, at the polar phonons' energy from each band edge, and α is the Fröhlich coupling. The model leaves out short-range forces, which can trap a carrier whatever its α.", "Here k is in the reciprocal vectors of the cell that is given.", "The remaining notes are on the crystal's structure and ground state.", "The gap in r²SCAN is typically 20 to 30% too narrow, by our tests."], "caution": "Some of these results are doubtful; see the notes after them.", "structure": {"cell": {"a": 6.759, "b": 7.465, "c": 11.584, "beta": 122.96}, "sites": [["Y", "4e", 0.2043, 0.1239, 0.2512], ["Si", "4e", 0.1421, 0.6029, 0.0637], ["Se", "4e", 0.0806, 0.1747, 0.9275], ["Se", "4e", 0.2777, 0.6933, 0.9328], ["Se", "4e", 0.4171, 0.0267, 0.7646]], "relaxed_in": "r²SCAN", "starting_structure": "a calculated one from the Alexandria database"}, "values": {"electron_frohlich_coupling": 2.42, "electron_polaron_binding_meV": 59, "electron_polaron_mass_m_e": 3.0, "hole_frohlich_coupling": 1.73, "hole_polaron_binding_meV": 42, "hole_polaron_mass_m_e": 1.3, "mean_longitudinal_polar_phonon_meV": 23}, "ground_state": {"method": "r²SCAN", "program": "dft", "energy_above_hull_meV_per_atom": 28, "magnetic_order": "none"}, "notes_on_the_results": {"notes": ["ε∞ is 7.33 and ε₀ is too large to be sure of, and 1/ε∞ − 1/ε₀, as a mean over directions, is 0.0715. The longitudinal polar modes that screen most lie between 15 and 53 meV. One mean stands for them only roughly.", "Electrons, at a point near k = (0.41, 0.07, −0.37): the conductivity mass is 1.6, and α uses ⟨√m⟩² = 1.9. Summed over the polar modes, α is 2.42, and with a mean phonon of 24 meV the length √(ħ/2mω) is 9.2 Å. The polaron is bound by 58.8 meV, and its mass is 3.0. With the band's anisotropy, the coupling is taken to add to the polaron's mass as α = 2.98 would in a round band. By direction and band, the masses run from about 0.73 to 4.8 or more, so one mass stands for them only roughly.", "Holes, at Γ: the conductivity mass is 0.85, and α uses ⟨√m⟩² = 1.0. Summed over the polar modes, α is 1.73, and with a mean phonon of 24 meV the length √(ħ/2mω) is 12.6 Å. The polaron is bound by 42.1 meV, and its mass is 1.3. With the band's anisotropy, the coupling is taken to add to the polaron's mass as α = 2.22 would in a round band. By direction and band, the masses run from about 0.40 to 2.7 or more, so one mass stands for them only roughly.", "The lowest vibration at Γ, at 4i cm⁻¹, is too near zero to tell whether the crystal would distort."]}, "run_times": {"this_property": ["r²SCAN DFPT Γ-point phonons, permittivity and Born charges with their ground state (20 atoms, 36 k-points, further k-points of its own for the field's response): 90 s on 16 vCPUs (AMD EPYC).", "r²SCAN DFPT Γ-point phonons with their ground state (20 atoms, 120 k-points): 3.3 min on 16 vCPUs (AMD EPYC).", "r²SCAN single point with band energies, 2 runs (20 atoms, 24 k-points): 38 s (bands at 105 k-points) and 56 s (bands at 393 k-points) on 16 vCPUs (Intel Xeon).", "r²SCAN single point with band energies, 2 runs (20 atoms, 24 k-points, bands at 1 k-point): 13 to 15 s each on 4 vCPUs (Intel Xeon).", "Together these used 1.7 vCPU-hours."]}}